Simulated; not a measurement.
{"formula": "CdGa2Cl8", "space_group": "C2/m", "property": "orbital make-up of the electronic states", "method": {"name": "r²SCAN+rVV10, with Löwdin's projections of the states", "program": "our DFT code", "known_error": "In our tests on 61 crystals, our DFT code and VASP agreed within 0.05 eV on a centre and 1 point on a share nine times in ten, but another choice of orbitals often changes a share by 10 to 60% of itself, and typically moves a centre by 0.1 eV, or by 0.3 for an early metal's d and 0.7 for a metal's p."}, "notes": ["Our DFT code projects the states on free atoms' orbitals, made orthogonal by Löwdin's method, and our own script averages over energy, so counts and shares are approximate.", "A shell's centre is the mean energy of the middle 80% of its filled states, over all its element's atoms, and its marks are the means around their 10% and 90% points. Its count includes its share of the bonds, so a formally empty shell has one too.", "In our tests against measurement (in arXiv:1505.05245 and arXiv:2007.11150), r²SCAN put the d states of Zn and Cd 1.6 to 3.2 eV too high.", "Energies are from the valence-band top, and states are counted down to −17 eV. A shell may have gaps between its marks, so its centre is a mean and needn't be a level. Weight in a distant band can pull a mark far out, and the centre too.", "The shares of the highest filled and the lowest empty state are means over any states that are degenerate with them. Those within 0.3 eV can differ, since a flatter band nearby can outweigh that state.", "The remaining notes are on the crystal's structure and ground state.", "The gap of a halide in r²SCAN+rVV10 is typically 25 to 35% too narrow, by our tests."], "caution": "Some of these results are doubtful; see the notes after them.", "structure": {"cell": {"a": 12.774, "b": 7.568, "c": 6.077, "beta": 95.35}, "sites": [["Cd", "2a", 0, 0, 0], ["Ga", "4i", 0.1841, 0, 0.6317], ["Cl", "4i", 0.1767, 0, 0.268], ["Cl", "4i", 0.346, 0, 0.7528], ["Cl", "8j", 0.0931, 0.2247, 0.7509]], "relaxed_in": "r²SCAN+rVV10", "starting_structure": "a calculated one from the Open Quantum Materials Database"}, "values": {"filled_shells": {"Cd 4d": {"electrons_per_atom": 10.0, "centre_eV": -6.7, "lower_mark_eV": -6.9, "upper_mark_eV": -6.1}, "Ga 4s": {"electrons_per_atom": 0.9, "centre_eV": -7.66, "lower_mark_eV": -14.6, "upper_mark_eV": -4.9}, "Ga 4p": {"electrons_per_atom": 1.5, "centre_eV": null, "lower_mark_eV": null, "upper_mark_eV": -1.9}, "Cl 3p": {"electrons_per_atom": 5.4, "centre_eV": -1.44, "lower_mark_eV": -3.7, "upper_mark_eV": -0.2}}, "shares_within_0.3_eV_of_the_valence_band_top_percent": {"Cl 3p": 98, "Ga 4p": 1, "Cd 4d": 1, "the rest": 1}, "shares_within_0.3_eV_of_the_conduction_band_bottom_percent": {"Cl 3p": 24, "Ga 4s": 22, "Ga 4p": 2, "the rest": 52}, "shares_of_the_highest_filled_state_percent": {"Cl 3p": 99}, "shares_of_the_lowest_empty_state_percent": {"Ga 4s": 24, "Cl 3p": 23, "Ga 4p": 1, "the rest": 51}}, "ground_state": {"method": "r²SCAN+rVV10", "program": "our DFT code", "energy_above_hull_meV_per_atom": 9, "magnetic_order": "none"}, "notes_on_the_results": {"notes": ["Part of Ga 4p lies far down, among the s bands, which pull its lower mark down to −14.6 eV, and can pull its centre too, which comes out at −6.97 eV, so neither is given as a value.", "The rest of the states lies in shells that aren't named, such as most elements' outer s, or in no orbital, as between the atoms. At the conduction-band bottom it is so large that the named shells are a poor description. Most metals' empty p shells aren't projected on, so their neighbours' counts and shares take in part of that weight.", "The remaining notes are on the crystal's structure and ground state.", "The crystal lies 9 meV per atom above another structure of this formula, one from the Materials Project in space group Pc."]}, "run_times": {"this_property": ["Our DFT code, r²SCAN+rVV10 single point with density of states (11 atoms, 4×4×4 k-mesh, 9×9×9 k-mesh for the density of states): 25 s on 16 vCPUs (AMD EPYC)."]}}